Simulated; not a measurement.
{"formula": "HgC2NH8Br3", "space_group": "P2_1/m", "property": "orbital make-up of the electronic states", "method": {"name": "r²SCAN+rVV10, with Löwdin's projections of the states", "program": "our DFT code", "known_error": "In our tests on 61 crystals, our DFT code and VASP agreed within 0.05 eV on a centre and 1 point on a share nine times in ten, but another choice of orbitals often changes a share by 10 to 60% of itself, and typically moves a centre by 0.1 eV, or by 0.3 for an early metal's d and 0.7 for a metal's p."}, "notes": ["Our DFT code projects the states on free atoms' orbitals, made orthogonal by Löwdin's method, and our own script averages over energy, so counts and shares are approximate.", "A shell's centre is the mean energy of the middle 80% of its filled states, over all its element's atoms, and its marks are the means around their 10% and 90% points. Its count includes its share of the bonds, so a formally empty shell has one too.", "What a shell has below the lowest energy that is counted, as in the 2s bands of N, O and F, is left out, so its count can be short.", "Energies are from the valence-band top, and states are counted down to −12 eV, or −17 for Hg 5d. A shell may have gaps between its marks, so its centre is a mean and needn't be a level. Weight in a distant band can pull a mark far out, and the centre too.", "The shares of the highest filled and the lowest empty state are means over any states that are degenerate with them. Those within 0.3 eV can differ, since a flatter band nearby can outweigh that state.", "These states are calculated without spin–orbit coupling, which would split Br 4p and Hg 5d.", "The remaining notes are on the crystal's structure and ground state.", "In a crystal of molecules, the gap in r²SCAN+rVV10 was typically 35 to 45% narrower than by G₀W₀ in our tests."], "caution": "Some of these results are doubtful; see the notes after them.", "structure": {"cell": {"a": 6.727, "b": 6.365, "c": 10.047, "beta": 96.15}, "sites": [["N", "2e", 0.0887, 0.25, 0.2091], ["H", "2e", 0.2215, 0.25, 0.1672], ["H", "2e", 0.9657, 0.25, 0.5305], ["H", "4f", 0.0114, 0.1178, 0.1743], ["H", "4f", 0.1573, 0.6108, 0.6065], ["H", "4f", 0.2169, 0.1112, 0.3858], ["Hg", "2e", 0.4357, 0.25, 0.8633], ["C", "2e", 0.1267, 0.25, 0.3585], ["C", "2e", 0.9328, 0.25, 0.4217], ["Br", "2e", 0.0341, 0.25, 0.8686], ["Br", "2e", 0.5164, 0.25, 0.6276], ["Br", "2e", 0.5647, 0.25, 0.1145]], "relaxed_in": "r²SCAN+rVV10", "starting_structure": "a calculated one from the Materials Project"}, "values": {"filled_shells": {"N 2p": {"electrons_per_atom": 3.9, "centre_eV": -7.47, "lower_mark_eV": -9.1, "upper_mark_eV": -4.3}, "H 1s": {"electrons_per_atom": 0.6, "centre_eV": -5.25, "lower_mark_eV": -9.5, "upper_mark_eV": -2.6}, "Hg 5d": {"electrons_per_atom": 10.0, "centre_eV": -5.41, "lower_mark_eV": -5.8, "upper_mark_eV": -4.2}, "C 2p": {"electrons_per_atom": 3.1, "centre_eV": -4.18, "lower_mark_eV": -7.6, "upper_mark_eV": -2.6}, "Br 4p": {"electrons_per_atom": 5.6, "centre_eV": -1.02, "lower_mark_eV": -3.3, "upper_mark_eV": -0.1}}, "shares_within_0.3_eV_of_the_valence_band_top_percent": {"Br 4p": 93, "Hg 5d": 5, "C 2p": 1, "the rest": 1}, "shares_within_0.3_eV_of_the_conduction_band_bottom_percent": {"Br 4p": 41, "Hg 5d": 2, "H 1s": 1, "the rest": 56}, "shares_of_the_highest_filled_state_percent": {"Br 4p": 93, "Hg 5d": 5, "C 2p": 1, "the rest": 1}, "shares_of_the_lowest_empty_state_percent": {"Br 4p": 39, "Hg 5d": 3, "H 1s": 2, "C 2p": 1, "the rest": 55}}, "ground_state": {"method": "r²SCAN+rVV10", "program": "our DFT code", "energy_above_hull_meV_per_atom": 30, "magnetic_order": "none"}, "notes_on_the_results": {"notes": ["The rest of the states lies in shells that aren't named, such as most elements' outer s, or in no orbital, as between the atoms. At the conduction-band bottom it is so large that the named shells are a poor description. Most metals' empty p shells aren't projected on, so their neighbours' counts and shares take in part of that weight."]}, "run_times": {"this_property": ["Our DFT code, r²SCAN+rVV10 single point with density of states (30 atoms, 48 k-points, 486-point k-mesh for the density of states): 37 s on 16 vCPUs (AMD EPYC)."]}}